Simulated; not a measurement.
{"formula": "CoRuP", "space_group": "P4/nmm", "property": "magnetic ground state among collinear orders", "method": {"name": "r²SCAN", "program": "dft", "known_error": "On metals of V to Ni other than oxides and halides in our tests, it told rightly whether a magnet has a net moment or is an antiferromagnet in 82 of 96, made strong magnets' net moments 14% too large on average, and gave moments to 13 of 22 that have no magnetic order. Its competing phases and elements may have used any of our builds. Put on one zero, their energies agreed within 0.13 meV per atom in nine of ten, but about one magnetic run in fifty ended in another state."}, "notes": ["The moments are spins alone, and a site's is that within a sphere whose radius is about 0.4 of its atom's shortest bond.", "Moments that are too large can reverse the polarisation's sign, as they do in iron.", "r²SCAN puts the magnetic metals Cr, Fe and Co too low in energy beside many of their compounds, so one that has been made can seem unstable, most of all where that element is among its competing phases.", "In our tests r²SCAN made most magnetic metals' net moments too large, a few by over half. A weak moment can be several times too large, and even a large one may not be real."], "caution": "Some of these results are doubtful; see the notes after them.", "values": {"magnetic_order": "ferromagnetic", "kind_of_order_is_decided_in_this_method": true, "net_moment_μB_per_formula_unit": 1.85, "magnetisation_T": 0.61, "site_moments_μB": {"Co": 1.03, "Ru": 0.81, "P": -0.03}, "spin_polarisation_at_fermi_level_percent": -42, "list_of_orders": [{"order": "parallel spins", "energy_meV_per_magnetic_atom": 0}, {"order": "spins opposed in none of the Co–Co pairs at 2.51 Å, half of the Ru–Ru pairs at 2.96 Å and half of the Co–Co pairs at 5.65 Å", "energy_meV_per_magnetic_atom": 9.6}, {"order": "spins opposed in none of the Co–Co pairs at 2.51 Å, all of the Ru–Ru pairs at 2.96 Å and all of the Co–Co pairs at 5.65 Å", "energy_meV_per_magnetic_atom": 19.0}]}, "structure": {"origin_choice": 2, "cell": {"a": 3.543, "c": 5.654}, "sites": [["Co", "2a", 0.75, 0.25, 0], ["Ru", "2c", 0.25, 0.25, 0.3607], ["P", "2c", 0.25, 0.25, 0.7594]], "relaxed_in": "r²SCAN", "starting_structure": "a calculated one from the Alexandria database"}, "ground_state": {"method": "r²SCAN", "program": "dft", "energy_above_hull_meV_per_atom": 34}, "notes_on_the_results": {"notes": ["By their coarse meshes of k-points, the list's energies can be several meV off.", "The polarisation is averaged over about 0.1 eV, and is negative since it favours the minority spin.", "The crystal lies 34 meV per atom above another structure of this formula, one built by analogy with a form of FeCoP, in space group Pnma.", "This is the lowest state found from 16 collinear starts. The list's distances and energies, per Co or Ru atom, are from rougher runs with fewer k-points, on the structure relaxed from parallel spins. With the two compared states relaxed and with the full k-points, the best other state of short period (spins opposed in none of the Co–Co pairs at 2.51 Å, all of Ru–Ru at 2.96 Å and all of Co–Co at 5.65 Å) lies 17.6 meV per Co or Ru atom higher. An order that turns over less often, as with two layers up and two down, or unevenly, as with one spin in four, lies closer to parallel spins, at +8.3 meV per Co or Ru atom with the full k-points, but isn't counted as the best other state. The list leaves out further states, from +74 up.", "The ground state leaves out spin–orbit coupling, which is strong on Ru, and can change or remove the moments, and with them the order and any gap."]}}